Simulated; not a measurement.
{"formula": "Cd4OS3", "space_group": "Pmn2_1", "property": "shifts of the vibrations at Γ with pressure", "method": {"name": "harmonic modes at Γ, from force constants by perturbation theory in r²SCAN, in cells with 2% less and more volume, with the shape and atoms relaxed", "program": "The DFT code, with our own scripts for the modes and their slopes", "known_error": "In our tests on 14 insulators without moments, half of 62 measured slopes, all under 10 cm⁻¹ per GPa, were met within 0.4, and nine in ten within 1.1."}, "notes": ["A Grüneisen parameter is −d ln ν/d ln V, and a slope is that times the frequency over the bulk modulus, both at zero pressure and 0 K.", "Under 50 cm⁻¹ neither a Grüneisen parameter nor a slope counts as a value, since a small error in the forces can change them much.", "In our tests, two codes' Grüneisen parameters differed by up to 0.15 for lines above 170 cm⁻¹, and mostly by up to 0.4 for those from 90 to 150, and none under 90 was compared. For a line near 90 cm⁻¹ that pressure softens fast, they were −5.9 and −4.4.", "Polar modes are taken at their transverse frequencies.", "The remaining notes are on the crystal's structure and ground state.", "The gap of an oxide of Zn, Cd, In or tetravalent Sn in r²SCAN is often half the real one."], "values": {"highest_mode_slope_cm-1_per_GPa": 9.4, "highest_mode_gruneisen_parameter": 1.61, "least_gruneisen_parameter_of_modes_from_50_cm-1": -2.1, "modes": [{"frequency_cm-1": 41, "symmetry": "A2", "allowed_in": "Raman", "gruneisen_parameter": null, "slope_cm-1_per_GPa": null, "kinetic_energy_and_motion": "Cd 83%, S 17%; turns Cd₄O groups"}, {"frequency_cm-1": 43, "symmetry": "A2", "allowed_in": "Raman", "gruneisen_parameter": null, "slope_cm-1_per_GPa": null, "kinetic_energy_and_motion": "Cd 87%"}, {"frequency_cm-1": 43, "symmetry": "A1", "allowed_in": "Raman and infrared", "gruneisen_parameter": null, "slope_cm-1_per_GPa": null, "kinetic_energy_and_motion": "Cd 85%"}, {"frequency_cm-1": 54, "symmetry": "B1", "allowed_in": "Raman and infrared", "gruneisen_parameter": -2.1, "slope_cm-1_per_GPa": -1.7, "kinetic_energy_and_motion": "Cd 89%; turns Cd₄O groups"}, {"frequency_cm-1": 60, "symmetry": "B2", "allowed_in": "Raman and infrared", "gruneisen_parameter": -0.9, "slope_cm-1_per_GPa": -0.8, "kinetic_energy_and_motion": "Cd 89%"}, {"frequency_cm-1": 61, "symmetry": "A1", "allowed_in": "Raman and infrared", "gruneisen_parameter": -0.9, "slope_cm-1_per_GPa": -0.8, "kinetic_energy_and_motion": "Cd 89%"}, {"frequency_cm-1": 62, "symmetry": "A2", "allowed_in": "Raman", "gruneisen_parameter": -0.9, "slope_cm-1_per_GPa": -0.8, "kinetic_energy_and_motion": "Cd 87%; bends Cd₄O groups"}, {"frequency_cm-1": 63, "symmetry": "B2", "allowed_in": "Raman and infrared", "gruneisen_parameter": -0.5, "slope_cm-1_per_GPa": -0.4, "kinetic_energy_and_motion": "Cd 90%; shifts Cd₄O groups"}, {"frequency_cm-1": 71, "symmetry": "B1", "allowed_in": "Raman and infrared", "gruneisen_parameter": -0.8, "slope_cm-1_per_GPa": -0.8, "kinetic_energy_and_motion": "Cd 88%; bends Cd₄O groups"}, {"frequency_cm-1": 80, "symmetry": "B2", "allowed_in": "Raman and infrared", "gruneisen_parameter": -0.6, "slope_cm-1_per_GPa": -0.6, "kinetic_energy_and_motion": "Cd 91%; bends Cd₄O groups"}, {"frequency_cm-1": 81, "symmetry": "B1", "allowed_in": "Raman and infrared", "gruneisen_parameter": -0.5, "slope_cm-1_per_GPa": -0.6, "kinetic_energy_and_motion": "Cd 91%; bends Cd₄O groups"}, {"frequency_cm-1": 81, "symmetry": "A1", "allowed_in": "Raman and infrared", "gruneisen_parameter": -0.3, "slope_cm-1_per_GPa": -0.4, "kinetic_energy_and_motion": "Cd 92%; bends Cd₄O groups"}, {"frequency_cm-1": 83, "symmetry": "A2", "allowed_in": "Raman", "gruneisen_parameter": -0.4, "slope_cm-1_per_GPa": -0.4, "kinetic_energy_and_motion": "Cd 91%; bends Cd₄O groups"}, {"frequency_cm-1": 87, "symmetry": "A1", "allowed_in": "Raman and infrared", "gruneisen_parameter": -0.3, "slope_cm-1_per_GPa": -0.4, "kinetic_energy_and_motion": "Cd 92%; bends Cd₄O groups"}, {"frequency_cm-1": 117, "symmetry": "A2", "allowed_in": "Raman", "gruneisen_parameter": 1.1, "slope_cm-1_per_GPa": 1.8, "kinetic_energy_and_motion": "Cd 94%"}, {"frequency_cm-1": 123, "symmetry": "B2", "allowed_in": "Raman and infrared", "gruneisen_parameter": 1.0, "slope_cm-1_per_GPa": 1.8, "kinetic_energy_and_motion": "Cd 97%; bends Cd₄O groups"}, {"frequency_cm-1": 129, "symmetry": "B1", "allowed_in": "Raman and infrared", "gruneisen_parameter": 1.2, "slope_cm-1_per_GPa": 2.2, "kinetic_energy_and_motion": "Cd 100%; turns Cd₄O groups"}, {"frequency_cm-1": 131, "symmetry": "A1", "allowed_in": "Raman and infrared", "gruneisen_parameter": 1.2, "slope_cm-1_per_GPa": 2.3, "kinetic_energy_and_motion": "Cd 100%"}, {"frequency_cm-1": 136, "symmetry": "B2", "allowed_in": "Raman and infrared", "gruneisen_parameter": 0.9, "slope_cm-1_per_GPa": 1.8, "kinetic_energy_and_motion": "Cd 97%; bends Cd₄O groups"}, {"frequency_cm-1": 151, "symmetry": "B2", "allowed_in": "Raman and infrared", "gruneisen_parameter": 1.0, "slope_cm-1_per_GPa": 2.2, "kinetic_energy_and_motion": "Cd 91%; stretches Cd–O symmetrically"}, {"frequency_cm-1": 166, "symmetry": "A1", "allowed_in": "Raman and infrared", "gruneisen_parameter": 1.4, "slope_cm-1_per_GPa": 3.5, "kinetic_energy_and_motion": "Cd 100%; stretches Cd–O symmetrically"}, {"frequency_cm-1": 226, "symmetry": "A1", "allowed_in": "Raman and infrared", "gruneisen_parameter": 1.95, "slope_cm-1_per_GPa": 6.3, "kinetic_energy_and_motion": "S 80%, Cd 19%; stretches Cd–S"}, {"frequency_cm-1": 232, "symmetry": "B1", "allowed_in": "Raman and infrared", "gruneisen_parameter": 1.87, "slope_cm-1_per_GPa": 6.2, "kinetic_energy_and_motion": "S 80%, Cd 19%; stretches Cd–S"}, {"frequency_cm-1": 234, "symmetry": "B2", "allowed_in": "Raman and infrared", "gruneisen_parameter": 1.83, "slope_cm-1_per_GPa": 6.1, "kinetic_energy_and_motion": "S 80%, Cd 19%; stretches Cd–S"}, {"frequency_cm-1": 242, "symmetry": "A2", "allowed_in": "Raman", "gruneisen_parameter": 1.77, "slope_cm-1_per_GPa": 6.2, "kinetic_energy_and_motion": "S 85%; stretches Cd–S"}, {"frequency_cm-1": 244, "symmetry": "A1", "allowed_in": "Raman and infrared", "gruneisen_parameter": 1.76, "slope_cm-1_per_GPa": 6.2, "kinetic_energy_and_motion": "S 84%, Cd 15%; stretches Cd–S"}, {"frequency_cm-1": 247, "symmetry": "B2", "allowed_in": "Raman and infrared", "gruneisen_parameter": 1.82, "slope_cm-1_per_GPa": 6.5, "kinetic_energy_and_motion": "S 87%; stretches Cd–S"}, {"frequency_cm-1": 250, "symmetry": "A2", "allowed_in": "Raman", "gruneisen_parameter": 1.84, "slope_cm-1_per_GPa": 6.6, "kinetic_energy_and_motion": "S 85%; stretches Cd–S"}, {"frequency_cm-1": 257, "symmetry": "A2", "allowed_in": "Raman", "gruneisen_parameter": 1.9, "slope_cm-1_per_GPa": 7.0, "kinetic_energy_and_motion": "S 84%; stretches Cd–S"}, {"frequency_cm-1": 261, "symmetry": "B1", "allowed_in": "Raman and infrared", "gruneisen_parameter": 1.73, "slope_cm-1_per_GPa": 6.5, "kinetic_energy_and_motion": "S 89%; stretches Cd–S"}, {"frequency_cm-1": 269, "symmetry": "B1", "allowed_in": "Raman and infrared", "gruneisen_parameter": 1.77, "slope_cm-1_per_GPa": 6.8, "kinetic_energy_and_motion": "S 91%; stretches Cd–S"}, {"frequency_cm-1": 276, "symmetry": "A1", "allowed_in": "Raman and infrared", "gruneisen_parameter": 1.55, "slope_cm-1_per_GPa": 6.2, "kinetic_energy_and_motion": "S 94%; stretches Cd–S"}, {"frequency_cm-1": 279, "symmetry": "B1", "allowed_in": "Raman and infrared", "gruneisen_parameter": 1.68, "slope_cm-1_per_GPa": 6.7, "kinetic_energy_and_motion": "S 91%; stretches Cd–S"}, {"frequency_cm-1": 282, "symmetry": "B2", "allowed_in": "Raman and infrared", "gruneisen_parameter": 1.5, "slope_cm-1_per_GPa": 6.1, "kinetic_energy_and_motion": "S 90%; stretches Cd–S"}, {"frequency_cm-1": 282, "symmetry": "A2", "allowed_in": "Raman", "gruneisen_parameter": 1.7, "slope_cm-1_per_GPa": 6.9, "kinetic_energy_and_motion": "S 90%; stretches Cd–S"}, {"frequency_cm-1": 286, "symmetry": "A1", "allowed_in": "Raman and infrared", "gruneisen_parameter": 1.59, "slope_cm-1_per_GPa": 6.6, "kinetic_energy_and_motion": "S 90%; stretches Cd–S"}, {"frequency_cm-1": 290, "symmetry": "B2", "allowed_in": "Raman and infrared", "gruneisen_parameter": 1.5, "slope_cm-1_per_GPa": 6.3, "kinetic_energy_and_motion": "S 91%; stretches Cd–S"}, {"frequency_cm-1": 290, "symmetry": "A1", "allowed_in": "Raman and infrared", "gruneisen_parameter": 1.37, "slope_cm-1_per_GPa": 5.7, "kinetic_energy_and_motion": "S 94%; stretches Cd–S"}, {"frequency_cm-1": 299, "symmetry": "B2", "allowed_in": "Raman and infrared", "gruneisen_parameter": 1.34, "slope_cm-1_per_GPa": 5.8, "kinetic_energy_and_motion": "S 92%; stretches Cd–S"}, {"frequency_cm-1": 396, "symmetry": "B1", "allowed_in": "Raman and infrared", "gruneisen_parameter": 1.64, "slope_cm-1_per_GPa": 9.4, "kinetic_energy_and_motion": "O 93%; stretches Cd–O antisymmetrically"}, {"frequency_cm-1": 398, "symmetry": "A1", "allowed_in": "Raman and infrared", "gruneisen_parameter": 1.5, "slope_cm-1_per_GPa": 8.6, "kinetic_energy_and_motion": "O 93%; stretches Cd–O antisymmetrically"}, {"frequency_cm-1": 401, "symmetry": "B2", "allowed_in": "Raman and infrared", "gruneisen_parameter": 1.49, "slope_cm-1_per_GPa": 8.6, "kinetic_energy_and_motion": "O 92%; stretches Cd–O antisymmetrically"}, {"frequency_cm-1": 407, "symmetry": "A2", "allowed_in": "Raman", "gruneisen_parameter": 1.55, "slope_cm-1_per_GPa": 9.1, "kinetic_energy_and_motion": "O 91%; stretches Cd–O antisymmetrically"}, {"frequency_cm-1": 407, "symmetry": "A1", "allowed_in": "Raman and infrared", "gruneisen_parameter": 1.61, "slope_cm-1_per_GPa": 9.4, "kinetic_energy_and_motion": "O 93%; stretches Cd–O antisymmetrically"}, {"frequency_cm-1": 409, "symmetry": "B2", "allowed_in": "Raman and infrared", "gruneisen_parameter": 1.61, "slope_cm-1_per_GPa": 9.4, "kinetic_energy_and_motion": "O 93%; stretches Cd–O antisymmetrically"}], "bulk_modulus_GPa": 70, "percent_change_of_axes_for_1_percent_of_volume": {"a": 0.35, "b": 0.33, "c": 0.32}}, "structure": {"cell": {"a": 8.03, "b": 6.96, "c": 6.507}, "sites": [["Cd", "2a", 0, 0.1262, 0], ["Cd", "2a", 0, 0.8214, 0.4485], ["Cd", "4b", 0.2285, 0.6793, 0.0023], ["O", "2a", 0, 0.8263, 0.1096], ["S", "2a", 0, 0.1543, 0.6091], ["S", "4b", 0.2465, 0.3294, 0.1117]], "relaxed_in": "r²SCAN", "starting_structure": "a calculated one from the Alexandria database"}, "ground_state": {"method": "r²SCAN", "program": "dft", "energy_above_hull_meV_per_atom": 37, "magnetic_order": "none"}, "notes_on_the_results": {"notes": ["A separate calculation of its harmonic spectrum, by frozen waves, found no imaginary mode at its own wavevectors."]}, "run_times": {"this_property": ["r²SCAN relaxation in a fixed cell, 6 runs (16 atoms, 120 k-points): from 16 s (1 step) to 36 s (4 steps) on 16 vCPUs (AMD EPYC), summing to 2.7 min.", "r²SCAN DFPT Γ-point phonons with their ground state, 4 runs (16 atoms): from 2.3 min to 8.9 min (both of those: 252 k-points) on 16 vCPUs, summing to 21 min.", "Together these used 6.3 vCPU-hours."]}}